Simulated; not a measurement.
{"material": "amorphous SiO₂/largely crystalline HfO₂ with an oxide layer of 75% La and 25% B", "family": "dipole layers between amorphous silica and largely crystalline hafnia", "design": {"dopant": "B", "codopant": "La", "share": 75}, "added_cations_1e14_per_cm2": {"B": 1.81, "La": 5.44}, "method": "Learned potentials made this structure. NEP89 quenched the two films, and PET-MAD relaxed them, and then, with every mass set to 25 u, melted the middle of the stack at 5000 K, held it at 3200 K for 4.5 ps, cooled it to 1400 K in 9 ps and then to 100 K, and relaxed it. r²SCAN at 500 eV (PAW, Γ point, dipole correction) then relaxed it for up to 12 steps, towards 0.12 eV/Å. Atoms tagged 0 stayed where the potentials put them, and those tagged 2 moved as one body. The undoped stacks' and crystalline oxides' values were calculated beforehand in the DFT code, with the same PAW files. A threshold shift is the vacuum step of a blank, which is the same stack with a layer of HfO₂, less this stack's.", "check_against_measurements": "This method missed its check: for six elements, differences between mean shifts were 0.32 V off, where 0.25 was allowed and predicting no change gives 0.44. That supports a large change's direction, and not its size. The other quantities are unchecked.", "limits": "There is no silicon channel, gate metal or fixed charge, and the layer was put at the interface by hand. The potentials have no explicit long-range electrostatics. PET-MAD's energies favour large dipoles more than r²SCAN's do, so it probably exaggerates differences between layers. The slab's free faces can set its gap. The melt's height is fixed by an assumed volume for each oxide, which the added thickness mostly repeats.", "note": "This is one small glass. Its step scatters from glass to glass by 0.6 to 1.2 V, depending on the layer, so only the mean of many is a prediction. A state's shares are as the DFT code divides it among the atoms, and another division would give other shares.", "zero_of_the_shifts": "The blank only adds HfO₂ to HfO₂, which should shift nothing, yet its vacuum step lies 0.26 ± 0.05 V from that of the stack with no layer, for an unknown cause. So the zero of these shifts is unsure by about that much, and those from the blank were mostly more negative than the measured ones.", "threshold_shift_of_all_cells_V": {"mean": -0.609, "standard_error": 0.068, "cells": 127, "mean_from_the_stack_with_no_layer": -0.345}, "r2SCAN": {"vacuum_step_hafnia_less_silica_eV": -1.288, "slab_gap_eV": 4.076, "highest_filled_state_shares": {"O": 0.93, "Si": 0.0, "Hf": 0.04, "La": 0.02, "B": 0.01}, "lowest_empty_state_shares": {"O": 0.39, "Si": 0.0, "Hf": 0.61, "La": 0.01, "B": 0.0}, "threshold_shift_V": -0.566, "largest_force_left_eV_per_angstrom": 0.203, "dopants": {"B": {"effective_coordination_number": 3.45, "oxygen_bond_angstrom": 1.423, "share_of_its_oxygens_on_Si": 0.0, "share_of_its_oxygens_on_Hf": 0.57}, "La": {"effective_coordination_number": 5.49, "oxygen_bond_angstrom": 2.439, "share_of_its_oxygens_on_Si": 0.36, "share_of_its_oxygens_on_Hf": 0.6}}, "Si_O_Si_bridges": 44, "oxygens_on_one_Si": 8, "O_O_bonds": 0}, "structure_from_the_learned_potentials": {"cell_angstrom": [10.5, 10.5, 29.0], "elements": "O O O O O O O O O O Si O O Si O Si O Si Si Si O O Si O Si Si O O O O O O O O O Si Si Si Si O O O O Si Si Si Si O O O O O O Si O Si Si Si O Si Si O O O Si O O O O O O O Hf O O Hf O O O Hf Hf O Hf O Hf Hf Hf Hf O Hf O O Hf O O O Hf Hf Hf O O O O O O O O O O O O Hf Hf O Hf Hf O O O Hf O O Hf O O O O O Hf O O O O O O Hf O O Hf O O O O Hf La O B O La B O La La O O O O O O La O O O La", "tags": "00000010100110011001011100111000000101111111001101010010101110101011111111121122221111221121212211222221111222121122121111112121212212212211222211111111111111111111", "positions_angstrom": [[5.554, 1.892, 6.151], [6.562, 4.452, 5.643], [10.26, 9.547, 7.589], [0.335, 1.472, 8.708], [4.855, 10.169, 7.516], [3.696, 0.195, 5.175], [0.829, 3.898, 13.286], [0.95, 10.071, 5.262], [1.11, 8.143, 12.218], [6.982, 8.707, 7.617], [5.445, 3.518, 6.446], [4.939, 1.91, 15.595], [4.431, 1.152, 11.365], [2.313, 3.588, 6.079], [0.058, 5.784, 7.854], [3.578, 6.897, 9.488], [2.504, 5.956, 13.177], [0.138, 5.9, 6.24], [1.889, 1.726, 8.311], [5.237, 8.307, 13.118], [4.656, 7.613, 8.421], [2.418, 5.889, 8.903], [2.22, 7.553, 13.301], [8.079, 3.75, 9.441], [2.177, 0.62, 5.635], [10.296, 10.442, 8.917], [8.073, 3.468, 13.836], [1.979, 1.18, 12.425], [9.357, 2.298, 11.171], [8.821, 9.131, 5.558], [3.919, 3.954, 5.988], [5.776, 3.847, 8.036], [0.394, 7.495, 5.89], [2.238, 0.575, 7.244], [6.264, 9.827, 5.375], [5.654, 0.124, 11.216], [7.304, 8.705, 6.003], [2.983, 1.924, 11.405], [0.813, 5.701, 9.246], [1.501, 8.122, 14.635], [8.868, 0.112, 9.655], [6.548, 5.781, 9.967], [2.795, 8.144, 10.175], [2.376, 4.286, 13.302], [7.601, 5.665, 6.086], [6.919, 4.729, 8.84], [8.592, 0.787, 11.118], [6.221, 4.817, 12.365], [7.612, 5.646, 7.708], [4.2, 5.977, 10.679], [9.173, 5.46, 5.639], [9.17, 10.499, 12.402], [2.057, 3.175, 7.627], [10.387, 9.056, 6.046], [0.732, 9.685, 10.014], [5.102, 0.3, 6.032], [5.69, 5.926, 11.316], [5.566, 8.991, 8.382], [0.201, 4.389, 10.012], [1.238, 8.288, 10.597], [9.253, 3.838, 10.568], [7.103, 7.134, 5.549], [8.32, 5.288, 16.521], [1.957, 2.213, 5.213], [7.761, 4.818, 13.019], [1.336, 4.87, 5.729], [5.65, 9.604, 9.912], [8.79, 4.858, 11.739], [3.139, 3.47, 12.05], [0.378, 7.028, 10.073], [2.619, 1.856, 9.775], [6.998, 1.018, 11.159], [6.447, 3.22, 19.502], [5.086, 1.757, 20.115], [10.176, 6.55, 15.623], [1.337, 7.216, 22.292], [7.937, 8.241, 15.992], [9.87, 2.32, 15.921], [8.336, 5.85, 23.768], [10.087, 4.551, 23.397], [4.839, 1.967, 22.295], [4.839, 5.848, 23.764], [10.075, 5.107, 19.716], [8.014, 1.854, 20.193], [8.451, 9.631, 17.353], [10.264, 8.544, 19.783], [6.585, 9.8, 23.394], [6.589, 4.554, 23.395], [1.496, 4.493, 19.705], [4.69, 8.198, 18.248], [6.585, 8.327, 22.002], [1.092, 0.765, 15.649], [1.336, 1.965, 22.297], [8.591, 7.108, 20.156], [1.335, 8.656, 23.817], [8.335, 0.598, 23.772], [6.792, 6.517, 15.666], [6.584, 0.02, 19.672], [10.085, 9.802, 23.395], [3.088, 3.077, 22.011], [10.087, 3.077, 22.009], [8.334, 8.657, 23.814], [4.84, 3.407, 23.822], [6.749, 8.656, 18.751], [6.059, 3.342, 17.627], [4.901, 7.153, 20.166], [9.922, 3.173, 18.951], [4.833, 0.598, 23.767], [10.087, 8.327, 22.005], [3.087, 8.328, 22.005], [7.903, 4.707, 19.584], [8.336, 7.215, 22.29], [3.278, 5.385, 19.583], [3.284, 4.334, 17.745], [4.836, 7.216, 22.291], [3.088, 4.551, 23.397], [1.362, 1.821, 20.191], [1.337, 5.846, 23.766], [10.111, 0.699, 17.689], [4.466, 3.722, 16.193], [7.104, 0.641, 17.847], [3.6, 8.999, 16.802], [2.903, 0.551, 19.567], [0.958, 6.995, 20.154], [8.338, 3.408, 23.822], [1.298, 9.809, 19.592], [10.084, 5.798, 21.81], [3.104, 6.939, 18.381], [8.337, 1.965, 22.297], [2.858, 1.357, 17.792], [1.336, 3.405, 23.825], [3.079, 0.549, 21.811], [4.578, 9.843, 19.448], [3.087, 5.8, 21.811], [10.082, 0.549, 21.812], [9.954, 1.276, 19.605], [4.836, 8.656, 23.818], [6.584, 0.55, 21.811], [6.726, 6.384, 19.551], [5.851, 4.781, 15.327], [1.334, 0.597, 23.769], [6.588, 5.8, 21.807], [6.589, 3.078, 22.008], [3.085, 9.803, 23.395], [3.326, 0.332, 15.455], [5.907, 7.367, 11.992], [10.262, 0.926, 16.196], [7.935, 6.228, 13.868], [1.269, 3.118, 17.497], [9.58, 5.796, 16.584], [2.985, 3.905, 14.796], [1.482, 7.546, 16.872], [10.49, 1.866, 13.48], [5.94, 6.591, 17.622], [9.297, 10.432, 15.619], [10.014, 8.384, 17.842], [3.607, 8.365, 13.094], [8.746, 9.972, 19.639], [5.184, 4.692, 19.853], [9.43, 8.314, 14.133], [5.664, 7.849, 14.59], [5.708, 9.791, 12.64], [10.389, 5.571, 17.731], [7.56, 2.774, 15.946]]}, "structure_after_r2SCAN": {"cell_angstrom": [10.5, 10.5, 29.0], "elements": "O O O O O O O O O O Si O O Si O Si O Si Si Si O O Si O Si Si O O O O O O O O O Si Si Si Si O O O O Si Si Si Si O O O O O O Si O Si Si Si O Si Si O O O Si O O O O O O O Hf O O Hf O O O Hf Hf O Hf O Hf Hf Hf Hf O Hf O O Hf O O O Hf Hf Hf O O O O O O O O O O O O Hf Hf O Hf Hf O O O Hf O O Hf O O O O O Hf O O O O O O Hf O O Hf O O O O Hf La O B O La B O La La O O O O O O La O O O La", "tags": "00000010100110011001011100111000000101111111001101010010101110101011111111121122221111221121212211222221111222121122121111112121212212212211222211111111111111111111", "positions_angstrom": [[5.554, 1.892, 6.151], [6.562, 4.452, 5.643], [10.26, 9.547, 7.589], [0.335, 1.472, 8.708], [4.855, 10.169, 7.516], [3.696, 0.195, 5.175], [0.815, 3.976, 13.013], [0.95, 10.071, 5.262], [1.156, 8.093, 12.188], [6.982, 8.707, 7.617], [5.445, 3.518, 6.446], [4.992, 1.796, 15.069], [4.493, 1.188, 11.279], [2.313, 3.588, 6.079], [0.058, 5.784, 7.854], [3.574, 6.918, 9.468], [2.593, 5.948, 13.141], [0.138, 5.9, 6.24], [1.889, 1.726, 8.311], [5.295, 8.334, 12.986], [4.656, 7.613, 8.421], [2.446, 5.858, 8.912], [2.384, 7.555, 13.18], [8.083, 3.731, 9.38], [2.177, 0.62, 5.635], [10.296, 10.442, 8.917], [8.058, 3.372, 13.62], [2.14, 1.172, 12.453], [9.393, 2.277, 11.046], [8.821, 9.131, 5.558], [3.919, 3.954, 5.988], [5.776, 3.847, 8.036], [0.394, 7.495, 5.89], [2.238, 0.575, 7.244], [6.264, 9.827, 5.375], [5.699, 0.159, 11.157], [7.304, 8.705, 6.003], [3.054, 1.94, 11.362], [0.839, 5.677, 9.226], [1.97, 8.279, 14.548], [8.827, 0.112, 9.563], [6.537, 5.836, 9.894], [2.74, 8.185, 10.038], [2.365, 4.292, 13.156], [7.601, 5.665, 6.086], [6.919, 4.729, 8.84], [8.588, 0.805, 11.014], [6.236, 4.771, 12.207], [7.612, 5.646, 7.708], [4.214, 6.099, 10.716], [9.173, 5.46, 5.639], [9.163, 10.496, 12.279], [2.057, 3.175, 7.627], [10.387, 9.056, 6.046], [0.665, 9.681, 10.06], [5.102, 0.3, 6.032], [5.731, 5.974, 11.267], [5.566, 8.991, 8.382], [0.248, 4.331, 9.932], [1.22, 8.27, 10.562], [9.287, 3.821, 10.468], [7.103, 7.134, 5.549], [8.386, 5.725, 16.441], [1.957, 2.213, 5.213], [7.768, 4.758, 12.864], [1.336, 4.87, 5.729], [5.687, 9.598, 9.902], [8.823, 4.852, 11.612], [3.184, 3.499, 11.935], [0.375, 6.993, 10.06], [2.618, 1.83, 9.765], [7.012, 1.092, 11.096], [6.696, 2.992, 18.854], [5.3, 1.659, 19.639], [10.295, 6.684, 15.279], [1.477, 7.082, 21.86], [7.893, 8.316, 15.53], [9.884, 2.274, 15.632], [8.477, 5.716, 23.336], [10.227, 4.416, 22.965], [4.98, 1.832, 21.863], [4.98, 5.713, 23.332], [10.252, 5.005, 19.28], [8.19, 1.768, 19.79], [8.44, 9.536, 17.034], [10.277, 8.449, 19.406], [6.725, 9.665, 22.962], [6.73, 4.42, 22.963], [1.673, 4.408, 19.278], [4.782, 8.12, 17.98], [6.726, 8.193, 21.57], [0.997, 0.616, 15.251], [1.476, 1.831, 21.864], [8.67, 6.983, 19.737], [1.476, 8.522, 23.385], [8.475, 0.463, 23.339], [6.785, 6.505, 15.412], [6.65, -0.055, 19.332], [10.225, 9.667, 22.963], [3.228, 2.942, 21.578], [10.227, 2.943, 21.577], [8.474, 8.522, 23.382], [4.981, 3.273, 23.389], [6.812, 8.709, 18.197], [6.343, 3.263, 16.955], [5.051, 6.966, 19.764], [10.129, 3.066, 18.54], [4.974, 0.463, 23.335], [10.227, 8.192, 21.573], [3.227, 8.194, 21.573], [8.09, 4.502, 19.175], [8.477, 7.081, 21.858], [3.503, 5.206, 19.141], [3.52, 4.161, 17.388], [4.976, 7.081, 21.858], [3.228, 4.416, 22.965], [1.529, 1.641, 19.767], [1.478, 5.712, 23.333], [10.133, 0.542, 17.311], [4.602, 3.636, 15.777], [7.18, 0.718, 17.542], [3.551, 9.173, 16.82], [2.975, 0.37, 19.021], [1.024, 6.917, 19.702], [8.478, 3.274, 23.389], [1.356, 9.652, 19.033], [10.224, 5.664, 21.377], [3.243, 6.772, 17.981], [8.477, 1.83, 21.865], [2.902, 1.319, 17.314], [1.476, 3.27, 23.392], [3.22, 0.415, 21.378], [4.682, 9.698, 19.273], [3.227, 5.666, 21.378], [10.223, 0.414, 21.38], [10.099, 1.188, 19.183], [4.977, 8.521, 23.386], [6.724, 0.415, 21.378], [6.864, 6.1, 19.125], [5.642, 4.969, 14.876], [1.474, 0.462, 23.337], [6.729, 5.665, 21.375], [6.73, 2.944, 21.576], [3.226, 9.668, 22.963], [3.246, 0.195, 15.037], [6.103, 7.385, 11.955], [10.215, 0.88, 15.869], [7.958, 6.167, 13.686], [1.386, 3.154, 16.98], [9.697, 5.975, 16.293], [2.845, 3.754, 14.652], [1.573, 7.66, 16.706], [10.548, 1.91, 13.286], [5.963, 6.513, 17.312], [9.139, 10.501, 15.275], [9.919, 8.246, 17.484], [3.708, 8.325, 12.655], [8.794, 9.879, 19.294], [5.455, 4.489, 19.325], [9.366, 8.305, 13.788], [5.515, 7.932, 14.511], [5.784, 9.84, 12.587], [10.599, 5.525, 17.303], [7.409, 1.984, 15.303]]}, "run_times": ["melt and quench of 2 cells with the learned potential PET-MAD, 64 runs (164 atoms): 2,073 to 5,187 s each on 4 vCPUs (AMD EPYC, Intel Xeon).", "r²SCAN relaxation, 127 runs (164 atoms): 141 to 1,256 s each on 16 vCPUs (AMD EPYC, Intel Xeon).", "HSE06 single point, 4 runs (164 atoms): 614 to 1,033 s each on 16 vCPUs (Intel Xeon)."]}